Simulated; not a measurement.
{"formula": "AlNbO4", "space_group": "F-43m", "property": "refractive index and optical absorption", "method": {"name": "r²SCAN by independent particles, moved to HSE06's gap, without excitons, local fields, phonons or spin–orbit coupling", "program": "dft", "known_error": "In our tests on 54 crystals with direct gaps over 1.2 eV, it missed the refractive index measured below the gap by 3% on average, while Abbe numbers were about a quarter too high, and absorption near the edge was often only half the measured."}, "notes": ["The onsets share the error of HSE06's gap. In our tests on 35 oxides of early transition metals to which it gave over 4 eV, HSE06's gap was always wider than the measured one, mostly an edge of absorption, by 1.0 eV on average.", "The remaining notes are on the crystal's structure and ground state.", "In a wide-gap oxide of Ti, V, Nb, Ta, Mo or W, the gap in r²SCAN is typically 0 to 15% below the measured edge of absorption, by our tests."], "structure": {"cell": {"a": 8.273}, "sites": [["Al", "4a", 0, 0, 0], ["Nb", "4c", 0.25, 0.25, 0.25], ["O", "16e", 0.1219, 0.1219, 0.1219]], "relaxed_in": "r²SCAN", "starting_structure": "a calculated one from the Alexandria database"}, "values": {"refractive_index_at_long_wavelengths": 1.54, "electronic_permittivity": 2.36, "refractive_index_at_589_nm": 1.56, "abbe_number": 36, "onset_of_direct_absorption_at_1_per_μm_eV": 6.58, "onset_above_band_gap_eV": 0.0, "onset_of_direct_absorption_at_10_per_μm_eV": 6.59, "direct_absorption_at_589_nm_per_μm": 0, "efficiency_of_an_ideal_solar_cell_0.5_μm_thick_by_direct_absorption_percent": 0.0}, "ground_state": {"method": "r²SCAN", "program": "dft", "energy_above_hull_meV_per_atom": 116, "magnetic_order": "none"}, "notes_on_the_results": {"notes": ["Every transition is moved up by 0.90 eV, which makes the least direct gap 6.58 eV, as in HSE06. That is also its band gap.", "The transition across r²SCAN's least direct gap, at Γ, is allowed: its Kane energy 2|p|²/m is 1.62 eV, as a mean over polarisations. Several states lie at each end, and the Kane energy is summed over those at one end.", "Up to 14 eV, the mean ε₂, smoothed by 0.1 eV, has 7 peaks, of which the lowest in energy and the most prominent are 4.8 at 6.8 eV, 2.9 at 8.0 eV, 2.7 at 8.7 eV and 3.5 at 11.5 eV.", "The remaining notes are on the crystal's structure and ground state.", "The crystal lies 116 meV per atom above another structure of this formula, one from the Materials Project in space group C2/m."]}, "run_times": {"this_property": ["HSE06 single point (6 atoms, 4×4×4 k-mesh): 6 s on 16 vCPUs (AMD EPYC).", "r²SCAN single point with independent-particle optics (6 atoms, 5×5×5 k-mesh, 54 bands, k·p interpolation between the k-points): 11 s on 4 vCPUs (AMD EPYC).", "r²SCAN single point with independent-particle optics (6 atoms, 5×5×5 k-mesh, 1 k-point for the optics, 23 empty bands): 4 s on 4 vCPUs (AMD EPYC).", "Together these used 2.6 vCPU-minutes."]}}